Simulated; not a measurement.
{"formula": "MgTiIrGa", "space_group": "F-43m", "property": "second-order optical susceptibility", "method": {"name": "r²SCAN perturbation theory to third order, for the electrons at low frequency with the ions held", "program": "The DFT code, with our own scripts for the figures over directions", "known_error": "In our tests on CdTe, ZnGeP₂, GaAs and ZnO, whose gaps in r²SCAN are under 1.5 eV, the largest entries were 1.2, 1.2, 1.35 and 3.2 times those measured with infrared light (ZnO's by Zu et al., arXiv:2304.14532), and a smaller entry was far rougher."}, "notes": ["The response has local fields but no excitons, and keeps r²SCAN's own gap, which is about 1.2 eV on its k-mesh, though a mesh can miss the band edges.", "d is half of χ⁽²⁾, in Voigt's notation with x, y and z along a, b and c. Symmetry, and Kleinman's at low frequency, gives the entries that aren't listed, and all change sign in the inverted crystal.", "A powder's d is Kurtz and Perry's root mean square over orientations, which ignores phase matching. The largest d is a size, without its sign.", "A direction in square brackets is a lattice vector's.", "The values leave out spin–orbit coupling.", "The remaining notes are on the crystal's structure and ground state.", "In an intermetallic compound, boride, carbide or silicide of a transition metal, the gap in r²SCAN can be too wide as well as too narrow."], "structure": {"cell": {"a": 6.202}, "sites": [["Mg", "4a", 0, 0, 0], ["Ti", "4c", 0.25, 0.25, 0.25], ["Ir", "4b", 0.5, 0.5, 0.5], ["Ga", "4d", 0.75, 0.75, 0.75]], "relaxed_in": "r²SCAN", "starting_structure": "a calculated one from the Open Quantum Materials Database"}, "values": {"powder_d_pm_per_V": 19.4, "largest_d_with_pump_and_harmonic_polarised_alike_pm_per_V": 26.5, "light_polarised_for_that_d": "along [111]", "d_pm_per_V": {"d14": 22.9}, "refractive_index": 4.402, "miller_ratio_pm_per_V": 0.003}, "ground_state": {"method": "r²SCAN", "program": "dft", "energy_above_hull_meV_per_atom": 18, "magnetic_order": "none"}, "notes_on_the_results": {"notes": ["Miller's ratio is the powder's d over the cube of the mean linear susceptibility. The run bounds its own numerical error at 0.01 pm/V in an entry of d."]}, "run_times": {"this_property": ["r²SCAN DFPT Raman tensors and χ⁽²⁾ with their ground state (4 atoms, 6×6×6 k-mesh, 8×8×8 k-mesh for the density and further k-points of its own for the field's response): 16 s on 16 vCPUs (AMD EPYC)."]}}